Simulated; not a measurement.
{"formula": "La8Co3Au2", "space_group": "C2/m", "property": "Bader charges", "method": {"name": "r²SCAN, with Bader's analysis of the density", "program": "our DFT code", "known_error": "In our tests on over 100 crystals, our DFT code's and VASP's mean charges of an element differed by 0.01 e in the median, and by about 0.3 e at most, in perchlorates, where our DFT code's match a calculation with all the electrons."}, "notes": ["Sites are numbered by element in the order of the structure's list, and are given only where an element's atoms differ by 0.05 e or more.", "A Bader charge is not an oxidation state: in a salt it's usually smaller, and in an alloy it also counts how the atoms share the space.", "Our own script averages the atoms' charges, and gives any maximum of the density on a bond between two like atoms of a non-metal or metalloid to those atoms.", "Electrons between the atoms, as in an electride, count as an atom's unless the density has a maximum there.", "The values leave out spin–orbit coupling.", "The remaining notes are on the crystal's structure and ground state.", "r²SCAN puts the magnetic metals Cr, Fe and Co too low in energy beside many of their compounds, so one that has been made can seem unstable, most of all where that element is among its competing phases."], "values": {"mean_charges_e": {"La": 1.03, "Co": -1.58, "Au": -1.74}, "charges_of_unlike_sites_e": {"La1": 1.05, "La2": 0.91, "La3": 1.07, "Co1": -1.54, "Co2": -1.6}, "mean_basin_volumes_Å3": {"La": 30.4, "Co": 25.2, "Au": 43.7}}, "structure": {"cell": {"a": 15.229, "b": 8.009, "c": 6.992, "beta": 107.8}, "sites": [["La", "4i", 0.1083, 0, 0.4055], ["La", "4i", 0.3949, 0, 0.5686], ["La", "8j", 0.1094, 0.2356, 0.9038], ["Co", "2a", 0, 0, 0], ["Co", "4h", 0, 0.2542, 0.5], ["Au", "4i", 0.2594, 0, 0.8275]], "relaxed_in": "r²SCAN", "starting_structure": "a calculated one from the Alexandria database"}, "ground_state": {"method": "r²SCAN", "program": "our DFT code", "energy_above_hull_meV_per_atom": 114, "magnetic_order": "none"}, "run_times": {"this_property": ["Our DFT code, r²SCAN single point with Bader charges (13 atoms, 216 k-points): 26 s on 16 vCPUs (AMD EPYC)."]}}